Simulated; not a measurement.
{"formula": "Ni5Pt2Si3", "space_group": "Cmc2_1", "property": "electric field gradients and quadrupole couplings", "method": {"name": "r²SCAN", "program": "our DFT code", "known_error": "These runs use's own PAW data, which differ from the ground state's."}, "notes": ["The gradients are for atoms at rest. Vzz is the tensor's principal value of largest size. A coupling is the size of eQVzz/h, for the isotope's tabulated quadrupole moment Q (Stone, IAEA, INDC(NDS)-0833, 2021). A site's number counts its element's sites in the structure's order.", "Spin–orbit coupling is left out, which can move the gradients at and beside Pt. In our tests it moved some heavy elements' by next to nothing, and Bi's in Bi₂Se₃ by over half."], "caution": "Some of these results are doubtful; see the notes after them.", "structure": {"cell": {"a": 3.607, "b": 21.583, "c": 6.207}, "sites": [["Ni", "4a", 0, 0.0548, 0], ["Ni", "4a", 0, 0.1254, 0.3729], ["Ni", "4a", 0, 0.2918, 0.7585], ["Ni", "4a", 0, 0.293, 0.1573], ["Ni", "4a", 0, 0.4014, 0.2343], ["Pt", "4a", 0, 0.1786, 0.9548], ["Pt", "4a", 0, 0.4715, 0.8467], ["Si", "4a", 0, 0.043, 0.6272], ["Si", "4a", 0, 0.2313, 0.4593], ["Si", "4a", 0, 0.3859, 0.6076]], "relaxed_in": "r²SCAN", "starting_structure": "a calculated one from the Alexandria database"}, "values": {"sites": {"Ni1": {"Vzz_1e21_V_per_m2": -0.62, "asymmetry": 0.13, "isotope": "61Ni", "quadrupole_coupling_size_MHz": 2.41, "highest_NQR_line_MHz": 1.21}, "Ni2": {"Vzz_1e21_V_per_m2": -2.11, "asymmetry": 0.59, "isotope": "61Ni", "quadrupole_coupling_size_MHz": 8.28, "highest_NQR_line_MHz": 4.38}, "Ni3": {"Vzz_1e21_V_per_m2": -1.46, "asymmetry": 0.28, "isotope": "61Ni", "quadrupole_coupling_size_MHz": 5.7, "highest_NQR_line_MHz": 2.89}, "Ni4": {"Vzz_1e21_V_per_m2": -1.61, "asymmetry": 0.56, "isotope": "61Ni", "quadrupole_coupling_size_MHz": 6.31, "highest_NQR_line_MHz": 3.32}, "Ni5": {"Vzz_1e21_V_per_m2": -2.67, "asymmetry": 0.69, "isotope": "61Ni", "quadrupole_coupling_size_MHz": 10.5, "highest_NQR_line_MHz": 5.64}, "Pt1": {"Vzz_1e21_V_per_m2": 7.39, "asymmetry": 0.91, "Vzz_axis": "along a"}, "Pt2": {"Vzz_1e21_V_per_m2": -8.64, "asymmetry": 0.56, "Vzz_axis": "along b"}, "Si1": {"Vzz_1e21_V_per_m2": -1.56, "asymmetry": 0.61}, "Si2": {"Vzz_1e21_V_per_m2": 2.05, "asymmetry": 0.63}, "Si3": {"Vzz_1e21_V_per_m2": 0.75, "asymmetry": 0.89}}}, "ground_state": {"method": "r²SCAN", "program": "our DFT code", "energy_above_hull_meV_per_atom": 84, "magnetic_order": "none"}, "notes_on_the_results": {"notes": ["By Löwdin's projections in our DFT code, Pt1's d orbitals hold 9.04 electrons, and dxy + dx²−y² − (dxz + dyz)/2 − dz² is +0.05, with z along the axis of Vzz; Pt2's d orbitals hold 9.02 electrons, and dxy + dx²−y² − (dxz + dyz)/2 − dz² is −0.01, with z along the axis of Vzz. These counts move charge from anions to cations, so they compare only between sites with like neighbours, and to about 0.03 electron. A positive imbalance makes Vzz more positive, but uneven p orbitals, which aren't counted, often outweigh it.", "The gradient at Pt1 and Pt2 is what is left of large parts that cancel.", "The gradient at Ni1, Ni2, Ni3, Ni4 and Ni5 is less sure than the known error says. In our repeats of gradients over 0.3 × 10²¹ V/m² that passed our other checks, our DFT code's and VASP's sizes differed by over a quarter at 17 of 48 sites of Ni, against 4% of the sites of most other elements.", "At Ni1, Ni2, Ni3, Ni4, Ni5, Si1, Si2 and Si3, a coarser mesh of k-points may change the gradient by up to a quarter, or by 0.04 × 10²¹ V/m² where it is small.", "We haven't compared a gradient at Pt1 and Pt2 with measurement, so the known error doesn't cover it.", "Where the asymmetry is near 1, Vzz's sign and axis say little."]}, "run_times": {"this_property": ["Our DFT code, r²SCAN single point with electric field gradients (20 atoms, 800 k-points): 5.4 min on 4 vCPUs (Intel Xeon).", "Our DFT code, r²SCAN single point with electric field gradients on a coarser k-mesh as a check (20 atoms, 360 k-points): 2.9 min on 4 vCPUs (Intel Xeon).", "Our DFT code, r²SCAN single point (20 atoms, 360 k-points): 1.9 min on 16 vCPUs (Intel Xeon).", "Together these used 65 vCPU-minutes."]}}